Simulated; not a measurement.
{"formula": "Ca5Al2Bi6", "space_group": "Pbam", "property": "surface energy and work function", "of": {"face": "(1 2 0)", "termination": "half a plane of Ca, with CaBi at 0.84 Å beneath it as cut"}, "method": {"name": "r²SCAN+rVV10 on a slab", "program": "dft", "known_error": "In our r²SCAN tests, work functions were 0.2 eV too low on average and up to 0.7 (37 faces of 16 crystals), and five elements' mean surface energies within 21% of measurement; compounds' are untested."}, "notes": ["The surface stress is rough: in our test on one face of a metal, it went from 0.8 to 1.9 N/m with the mesh and the thickness.", "The cut leaves half of one plane on each side, and a face that ends in a whole plane can have very different values.", "The cut breaks 13.5 Ca–Bi (3.17 to 3.39 Å), 1.6 Ca–Ca (3.75 Å) and 0.8 Bi–Bi (3.06 Å) bonds per nm², for the two new faces together.", "The slab is bare and stoichiometric. A learned potential (PET-OMat) chose its cut and starting positions, from which r²SCAN+rVV10 relaxed it. A reconstruction may have been missed, and no other thickness was tried.", "The values leave out spin–orbit coupling."], "values": {"surface_energy_J_per_m2": 0.53, "work_function_eV": 3.77, "tensile_surface_stress_averaged_over_directions_N_per_m": 0.4, "outer_atoms_move_out_from_slab_middle_A": {"Ca": -0.44}}, "structure": {"cell": {"a": 7.496, "b": 23.339, "c": 4.534}, "sites": [["Ca", "2a", 0, 0, 0], ["Ca", "4g", 0.0426, 0.4109, 0], ["Ca", "4g", 0.2344, 0.2457, 0], ["Al", "4h", 0.1867, 0.1215, 0.5], ["Bi", "4g", 0.0298, 0.8638, 0], ["Bi", "4h", 0.0076, 0.6883, 0.5], ["Bi", "4h", 0.2038, 0.5034, 0.5]], "relaxed_in": "r²SCAN+rVV10", "starting_structure": "a calculated one from the Materials Project", "slab": {"atoms": 104, "thickness_A": 12.6, "surface_cell": {"a": 9.07, "b": 27.74, "gamma": 90.0}}}, "ground_state": {"method": "r²SCAN+rVV10", "program": "dft", "energy_above_hull_meV_per_atom": 0, "magnetic_order": "none"}, "notes_on_the_results": {"notes": ["Another cut of this face gives 0.56 J/m², as the mean of its two sides."]}, "run_times": {"this_property": ["The learned potential PET-OMat, first guess at the structure, which DFT may not use (26 atoms): 8 s on 4 vCPUs (AMD EPYC).", "The learned potential PET-OMat, screening and relaxations of candidate slabs, 3 runs (at most 112 atoms): from 75 s (1 face) to 6.2 min (13 faces) on 16 vCPUs, summing to 9.7 min.", "r²SCAN+rVV10 relaxation in a fixed cell, 5 runs (cell with vacuum): from 59 s (26 atoms, 40 k-points, 5 steps) to 6.3 min (104 atoms, 8 k-points, 7 steps) on 16 vCPUs (AMD EPYC), summing to 16 min.", "r²SCAN+rVV10 single point, 10 runs: from 66 s (26 atoms, 324 k-points) to 4.7 min (104 atoms, 12 k-points, cell with vacuum) on 16 vCPUs, summing to 20 min.", "Together these used 12 vCPU-hours.", "These runs were for 5 cuts of its faces together."]}}